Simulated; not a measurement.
{"formula": "MnTiSe4", "space_group": "C2/m", "property": "magnetic ground state among collinear orders", "method": {"name": "r²SCAN+rVV10", "program": "dft", "known_error": "On metals of V to Ni other than oxides and halides in our tests, it told rightly whether a magnet has a net moment or is an antiferromagnet in 82 of 96, made strong magnets' net moments 14% too large on average, and gave moments to 13 of 22 that have no magnetic order. Its competing phases and elements may have used any of our builds. Put on one zero, their energies agreed within 0.13 meV per atom in nine of ten, but about one magnetic run in fifty ended in another state."}, "notes": ["The moments are spins alone, and a site's is that within a sphere whose radius is about 0.4 of its atom's shortest bond.", "A label such as Se1 counts that element's sites, in the structure's order.", "The polarisation is averaged over about 0.1 eV.", "Moments that are too large can reverse the polarisation's sign, as they do in iron.", "In our tests, without rVV10, r²SCAN made most magnetic metals' net moments too large, a few by over half. A weak moment can be several times too large, and even a large one may not be real.", "Without a U, r²SCAN+rVV10 can turn an insulating sulfide or selenide with moments into a metal, as r²SCAN did GaV₄S₈ in our tests, though most such metals had no gap in HSE06 either."], "caution": "Some of these results are doubtful; see the notes after them.", "structure": {"cell": {"a": 13.4, "b": 3.546, "c": 6.086, "beta": 116.4}, "sites": [["Mn", "2a", 0, 0, 0], ["Ti", "2d", 0, 0.5, 0.5], ["Se", "4i", 0.1245, 0, 0.4499], ["Se", "4i", 0.3774, 0, 0.0396]], "relaxed_in": "r²SCAN+rVV10", "starting_structure": "a calculated one from the Alexandria database"}, "values": {"magnetic_order": "ferromagnetic", "kind_of_order_is_decided_in_this_method": true, "net_moment_μB_per_formula_unit": 3.05, "magnetisation_T": 0.27, "site_moments_μB": {"Mn": 3.26, "Ti": 0.09, "Se1": -0.06, "Se2": -0.11}, "spin_polarisation_at_fermi_level_percent": 67, "list_of_orders": [{"order": "parallel spins", "energy_meV_per_magnetic_atom": 0}, {"order": "spins opposed in none of the Mn–Mn pairs at 3.54 Å, all at 6.09 Å and none at 6.92 Å", "energy_meV_per_magnetic_atom": 7.7}, {"order": "spins opposed in none of the Mn–Mn pairs at 3.54 Å, half at 6.09 Å and half at 6.92 Å", "energy_meV_per_magnetic_atom": 15.9}, {"order": "spins opposed in none of the Mn–Mn pairs at 3.54 Å, all at 6.09 Å and all at 6.92 Å", "energy_meV_per_magnetic_atom": 16.3}, {"order": "spins opposed in all of the Mn–Mn pairs at 3.54 Å, none at 6.09 Å and half at 6.92 Å", "energy_meV_per_magnetic_atom": 33}]}, "ground_state": {"method": "r²SCAN+rVV10", "program": "dft", "energy_above_hull_meV_per_atom": 26}, "notes_on_the_results": {"notes": ["By their coarse meshes of k-points, the list's energies can be several meV off.", "This is the lowest state found from 12 collinear starts. The list's distances and energies, per Mn, are from rougher runs with fewer k-points, on the structure relaxed from parallel spins. With the two compared states relaxed and with the full k-points, the best other state lies 5.2 meV per Mn higher. The list leaves out further states, from +17.9 up."]}}